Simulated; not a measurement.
{"material": "amorphous Si₅₉B₂₉Al₇Ba₅ oxide", "family": "silicate glasses and oxynitrides", "design": {"base": "Si", "second": "B", "second_percent": 29, "third": "Al", "third_percent": 7, "fourth": "Ba", "fourth_percent": 5, "nitrogen": 0}, "nominal_atomic_percent": {"Al": 2.53, "B": 10.47, "Ba": 1.81, "O": 63.9, "Si": 21.3}, "method": "The learned potential PET-MAD-S 1.6 cooled 6 melts of about 100 atoms (starting temperature 4100 to 4500 K) at 110 to 120 K/ps, with its pressure corrected to DFT's, to 45% of their starting temperature, and then to 300 K in a few ps. r²SCAN+rVV10 then relaxed each glass's atoms and volume at 0 K. Springs kept the hot anions from pairing. So fast a quench leaves more disorder than a real glass has, and the composition may really crystallise or unmix. VASP then calculated the cells in r²SCAN+rVV10 at one k-point, without spin. A learned potential proposes how the ions follow a strain or a field, and directions in which it slides are pinned. That can leave one cell's modulus a fifth too high. The moduli are Voigt's averages, an upper bound. Neighbours are counted within 1.32 times the cation's usual distance to its three nearest anions, and their means are over the cations. The mean bond length averages each kind of bond's median. The formation energy is from the elements' crystals and molecules, with no correction. The electrons' responses are plain r²SCAN's. The spectrum is of independent electrons on a finer mesh, with the empty bands raised by HSE06's shift. Tauc's line is fitted where α is 30,000 to 200,000 per cm, and no gap is given where it ends well below the cells' lowest transitions. The index is at 633 nm, from ε∞ in a finite field, with that spectrum's dispersion.", "check_against_measurements": {"summary": "Against measurements on dense films and bulk glasses of oxides and oxynitrides, this method's mean error, and its root-mean-square error in a change, were: density 1% low and 5% (45 cases); Young's modulus 18% low and 21% (29 cases); index 1% high and 3% (34 cases); dielectric constant κ 3% low and 37% (76 cases); Tauc gap 13% low and 23% (31 cases, and 1 with no value). Over amorphous materials of all sorts, they were 1% high and 2% for 50 bond lengths, and 1% high and 13% for 53 coordination numbers. No formation energy or thermal conductivity was compared.", "properties": {"density": {"bar": "met", "least_change_taken_as_resolved": "12%"}, "Young's modulus": {"bar": "missed, with an error in a change of 21% (23% among films), against a bar of 11% and 64% for predicting no change", "least_change_taken_as_resolved": "26%"}, "refractive index": {"bar": "missed, with an error in a change of 4.1% among films, against a bar of 3.5% and 19% for predicting no change", "least_change_taken_as_resolved": "7%"}, "dielectric constant κ": {"bar": "missed, with an error in a change of 37% (45% among films), against a bar of 15% and 90% for predicting no change", "least_change_taken_as_resolved": "57%"}, "Tauc gap": {"bar": "missed, with an error in a change of 23%, against a bar of 9% and 39% for predicting no change", "least_change_taken_as_resolved": "26%"}, "mean bond length": {"bar": "missed, with an error in a change of 2.7% among films, against a bar of 2% and 22% for predicting no change", "least_change_taken_as_resolved": "4%"}, "mean coordination number": {"bar": "missed, with an error in a change of 13% (15% among films), against a bar of 10% and 69% for predicting no change", "least_change_taken_as_resolved": "17%"}}}, "density_g_per_cm3": {"mean": 2.354, "standard_error": 0.051, "cells": 6}, "youngs_modulus_gpa": {"mean": 46.503, "standard_error": 2.386, "cells": 6}, "refractive_index": {"mean": 1.493, "standard_error": 0.014, "cells": 4}, "static_dielectric_constant": {"mean": 4.735, "standard_error": 0.217, "cells": 4}, "tauc_gap_ev": {"mean": 7.404, "standard_error": 0.104, "cells": 4}, "mean_coordination": {"mean": 3.889, "standard_error": 0.056, "cells": 6}, "mean_bond_length_angstrom": {"mean": 1.693, "standard_error": 0.018, "cells": 6}, "formation_energy_ev_per_atom": {"mean": -2.889, "standard_error": 0.007, "cells": 6}, "neighbours": {"Al": {"O": {"number": 4.0, "median_distance_angstrom": 1.739}}, "B": {"O": {"number": 2.968, "median_distance_angstrom": 1.369}}, "Ba": {"O": {"number": 7.455, "median_distance_angstrom": 2.847}}, "O": {"Al": {"number": 0.157, "median_distance_angstrom": 1.739}, "B": {"number": 0.49, "median_distance_angstrom": 1.369}, "Ba": {"number": 0.215, "median_distance_angstrom": 2.847}, "Si": {"number": 1.338, "median_distance_angstrom": 1.621}}, "Si": {"O": {"number": 4.024, "median_distance_angstrom": 1.621}}}, "spectrum": {"note": "Near and below the gap it includes the defect states that so fast a quench leaves.", "photon_energy_ev": [6.4, 6.9, 7.4, 7.9, 8.4, 8.9, 9.4, 9.9, 10.4], "epsilon_2": [0.006, 0.019, 0.042, 0.084, 0.224, 0.47, 0.825, 1.271, 1.6]}, "notes_on_the_results": {"remarks": ["HSE06's highest filled and lowest empty levels at Γ, which may be a defect's, lie 5.07, 6.46, 6.67, 6.21 eV apart in the cells. It puts the six levels on each side of the gap 1.12 eV further apart, on average, than r²SCAN does.", "Tauc's line is fitted to the cells' mean r²SCAN spectrum of independent electrons, raised by that much, where α is 30,000 to 200,000 cm⁻¹. α first reaches 10,000 cm⁻¹ at 7.45 eV and 100,000 cm⁻¹ at 8.80 eV.", "The cells' own indices are 1.483, 1.532, 1.486, 1.472, and those cells' mean density is 2.379 g/cm³."]}, "run_times": ["melt and quench on the learned potential PET-MAD-S 1.6, 6 runs (97 to 103 atoms): 4,798 to 6,744 s each on 4 vCPUs (AMD EPYC).", "r²SCAN+rVV10 relaxation in VASP, 6 runs (97 to 103 atoms): 221 to 940 s each on 16 vCPUs (AMD EPYC, Intel Xeon).", "r²SCAN response to a field in VASP, 4 runs (97 to 103 atoms): 911 to 1,938 s each on 16 vCPUs (AMD EPYC, Intel Xeon).", "r²SCAN response to a field in VASP (again, by damped steps, as the Born charges had missed their sum rule), 2 runs (97 to 102 atoms): 969 to 1,931 s each on 16 vCPUs (AMD EPYC, Intel Xeon).", "r²SCAN+rVV10 force constants in VASP, 4 runs (97 to 103 atoms): 334 to 624 s each on 16 vCPUs (AMD EPYC, Intel Xeon).", "r²SCAN+rVV10 elastic constants in VASP, 6 runs (97 to 103 atoms): 726 to 1,153 s each on 16 vCPUs (AMD EPYC, Intel Xeon).", "HSE06 levels in VASP, 4 runs (97 to 103 atoms): 145 to 246 s each on 16 vCPUs (AMD EPYC, Intel Xeon).", "r²SCAN optical spectrum in VASP, 4 runs (97 to 103 atoms): 414 to 450 s each on 16 vCPUs (AMD EPYC, Intel Xeon)."]}